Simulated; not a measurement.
{"formula": "SnO2", "space_group": "P4_2/mnm", "property": "the electronic and static permittivities, Born charges and optical vibrations at Γ", "method": {"name": "the dielectric response, starting from the crystal as relaxed in PBE0", "program": "our DFT code", "run_in": "PBE0", "as_run": ["Our DFT code calculated the response to a field and the vibrations at Γ by perturbation theory in PBE0, for the relaxed crystal."], "by_quantity": ["birefringence: PBE0, of the electrons alone, at long wavelengths; in size", "refractive index: PBE0, of the electrons alone, at long wavelengths"], "in_general": "Perturbation theory gives the electronic permittivity and, except in most magnets, the Born charges. Where it can't take the ground state's functional, another stands in. Harmonic vibrations give the ions' part. Against measurements, r²SCAN's electronic permittivity was typically 5% off (HSE06's 2%), at worst 31% high or 66% low, and the top frequency 3%. Across 120 crystals, r²SCAN's static permittivity was typically 4% off below 20, and 21% above. Our DFT code gives the electrons' response and force constants. A repeat uses VASP. Our own scripts take slopes where runs give only forces or Berry phases, impose symmetry and sum rules, find the modes, and apply Gonze and Lee's formulas."}, "notes": ["Our DFT code calculated the response to a field and the vibrations at Γ by perturbation theory in PBE0, for the relaxed crystal."], "values": {"electronic_permittivity": 3.87, "static_permittivity": 11.0, "refractive_index": 1.967, "birefringence": 0.093, "lowest_optical_vibration_at_Γ_in_cm⁻¹": 129, "highest_vibration_at_Γ_without_the_longitudinal_shift_in_cm⁻¹": 778, "highest_vibration_at_Γ_with_the_longitudinal_shift_in_cm⁻¹": 778}, "structure": {"cell": {"a": 4.753, "c": 3.189}, "sites": [["Sn", "2a", 0, 0, 0], ["O", "4f", 0.3061, 0.3061, 0]], "relaxed_in": "PBE0", "starting_structure": "a measured one from the Crystallography Open Database"}, "notes_on_the_results": {"notes": ["Electronic permittivity ε∞, with the ions held: 3.75 in the plane of a and b and 4.11 along c, with a mean of 3.87. Well below the gap and above the vibrations, the mean gives a refractive index of 1.967, and the birefringence is 0.093, with the higher index for a field along c.", "Born charges in e, as means over directions: Sn +4.31 (principal values +3.76, +4.57 and +4.61), O −2.16 (principal values −2.81, −2.28 and −1.38).", "Static permittivity, with the ions free and the cell held: 11.8 in the plane of a and b and 9.41 along c, with a mean of 11.0. Of the 7.13 that the ions add to the mean, 3.17 comes from the vibration at 249 cm⁻¹ (kinetic energy 72% O and 28% Sn), 1.76 from that at 462 cm⁻¹ (79% O and 21% Sn) and 1.14 from that at 600 cm⁻¹ (93% O). The polar vibrations' mean frequency, weighted by what each adds and taken over inverse squares, is 307 cm⁻¹.", "Optical vibrations at Γ, without the longitudinal shift, in cm⁻¹: 129, 153, 249* (×2), 285* (×2), 386, 462*, 468 (×2), 568, 600* (×2), 624, 778. Those marked * are infrared-active. The lowest one's kinetic energy is 100% O, and the highest one's 100% O. With the field that a long polar wave brings, the polar vibrations reach 756 cm⁻¹ at most, so the highest frequency is still the 778 of one that isn't polar."]}, "run_times": {"this_calculation": ["Our DFT code, PBE0 DFPT Γ-point phonons with their ground state (6 atoms, 250 k-points): 9.8 min on 16 vCPUs (Intel Xeon).", "Our DFT code, PBE0 single point (6 atoms, 54 k-points): 5 s on 16 vCPUs (Intel Xeon).", "Our DFT code, PBE0 DFPT permittivity and Born charges with their ground state, 2 runs (6 atoms): 22 s (54 k-points) and 2.0 min (250 k-points) on 16 vCPUs (Intel Xeon).", "Together these used 3.3 vCPU-hours."]}}